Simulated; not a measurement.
{"formula": "Mg2AuZn", "space_group": "P2_1/m", "property": "plasma frequency and Fermi velocity", "method": {"name": "r²SCAN", "program": "The DFT code and BoltzTraP2 26.3.1", "known_error": "In our tests on 28 metals, its plasma frequencies missed the measured ones by 13% in the median and were mostly too high, most of all in the magnets Fe and FeSn, at 1.7 and 2.6 times the measured."}, "notes": ["BoltzTraP2 interpolated the bands from 2950 irreducible k-points. The sums over the Fermi surface are at 300 K, without spin–orbit coupling. The plasma frequency is Drude's, unscreened. All electrons are taken to have one mean free path λ, which isn't calculated. Correlations that make electrons heavier are left out."], "caution": "The crystal's structure or ground state is in some doubt; see the notes after the results.", "values": {"plasma_frequency_eV": 6.64, "rms_fermi_velocity_1e5_m_per_s": 10.3, "resistivity_times_mean_free_path_1e-16_ohm_m2": 12.2, "lowest_plasma_frequency_eV": 5.88, "highest_plasma_frequency_eV": 7.83, "resistivity_times_mean_free_path_along_best_axis_1e-16_ohm_m2": 8.98, "resistivity_times_mean_free_path_along_worst_axis_1e-16_ohm_m2": 15.5}, "structure": {"cell": {"a": 5.473, "b": 4.417, "c": 6.231, "beta": 107.07}, "sites": [["Mg", "2e", 0.1601, 0.25, 0.4164], ["Mg", "2e", 0.1991, 0.25, 0.9203], ["Au", "2e", 0.6332, 0.25, 0.2975], ["Zn", "2e", 0.6478, 0.25, 0.7674]], "relaxed_in": "r²SCAN", "starting_structure": "a calculated one from the Alexandria database"}, "ground_state": {"method": "r²SCAN", "program": "dft", "energy_above_hull_meV_per_atom": 31, "magnetic_order": "none"}, "notes_on_the_results": {"notes": ["The plasma frequency is 7.83 eV along b, 6.04 at 8° from c and 5.88 at 8° from the normal to the bc plane, with a root mean square of 6.64. On their own k-mesh, these sums have 0.29 states per eV and atom at the Fermi level.", "The resistivity times λ is 8.98 × 10⁻¹⁶ Ω m² along b, 14.5 at 4° from c and 15.5 at 4° from the normal to the bc plane, with a harmonic mean of 12.2.", "The remaining notes are on the crystal's structure and ground state.", "Another structure of this formula, one built by analogy with a form of Mg₂CuZn, in space group Cmcm, lies 26 meV per atom below the crystal."]}, "run_times": {"this_property": ["r²SCAN single point with band energies, 8 runs (8 atoms, 300 k-points): from 8 s (bands at 151 k-points) to 21 s (bands at 1,475 k-points) on 16 vCPUs (AMD EPYC), summing to 1.8 min.", "BoltzTraP2, band interpolation and Boltzmann transport, 4 runs (8 atoms, 6 bands): from 12 s (151 irreducible k-points) to 51 s (2,950 irreducible k-points) on 4 vCPUs (AMD EPYC), summing to 91 s.", "Together these used 35 vCPU-minutes."]}}